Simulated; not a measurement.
{"formula": "KSnAs", "space_group": "P6_3mc", "property": "piezoelectric response", "method": {"name": "r²SCAN+rVV10, from the Berry phases and stresses of strained cells, the Born charges and the vibrations at Γ, at 0 K, with the response to a field in r²SCAN", "program": "dft", "known_error": "In our tests of r²SCAN on three crystals like wurtzite, d₃₃ was 2 to 20% from the measured one, and a soft crystal's coefficients, or those whose electrons' and atoms' parts largely cancel, can be much further off."}, "notes": ["The coefficients are the independent ones of one domain, in Voigt's notation, with x along a and y in the plane of a and b. e is for a held strain, and d for a free crystal. Both change sign in the inverted crystal.", "The values leave out spin–orbit coupling."], "caution": "Some of these results are doubtful; see the notes after them.", "structure": {"cell": {"a": 4.115, "c": 12.682}, "sites": [["K", "2b", "1/3", "2/3", 0], ["Sn", "2a", 0, 0, 0.2181], ["As", "2b", "1/3", "2/3", 0.3221]], "relaxed_in": "r²SCAN+rVV10", "starting_structure": "a measured one from the Crystallography Open Database"}, "values": {"largest_longitudinal_e_C_per_m2": 0.22, "largest_longitudinal_d_pC_per_N": 4.4, "largest_shear_d_pC_per_N": 9.3, "size_of_hydrostatic_d_pC_per_N": 4.4, "largest_longitudinal_g_mV_m_per_N": 44.7, "largest_thickness_coupling_k2_percent": 0.9, "largest_shear_thickness_coupling_k2_percent": 1.5, "largest_clamped_film_e31f_C_per_m2": 0.14, "largest_harvesting_figure_GPa": 0.27, "e_C_per_m2": {"e15": -0.18, "e31": -0.18, "e33": -0.08}, "d_pC_per_N": {"d15": -9.3, "d31": -2.0, "d33": -0.3}, "elastic_constants_GPa": {"C11": 64.0, "C12": 20.4, "C13": 17.2, "C33": 44.5, "C44": 19.1}}, "ground_state": {"method": "r²SCAN+rVV10", "program": "dft", "energy_above_hull_meV_per_atom": 0, "magnetic_order": "none"}, "notes_on_the_results": {"notes": ["The longitudinal e is largest in size along any direction 51° from c, at −0.22 C/m². Of that, −0.40 comes from the electrons with the atoms held, and +0.18 from the atoms' shifts, to which the vibration at 187 cm⁻¹ (65% As and 34% Sn, by kinetic energy) gives +0.28.", "A plate's most nearly longitudinal thickness vibration has a coupling k² of up to 0.9%, with the plate's normal along any direction 44° from c. Along it, the static permittivity with the cell held is 10.5, and the stiffness against stretching is 55 GPa. A shear thickness vibration's k² is up to 1.5%, with the normal along any direction normal to c. Its motion is along (x, y, z) = (0.00, 0.00, 1.00) if the normal lies along x, with an e of 0.18 C/m² in size and a stiffness at zero field of 19.1 GPa. The static permittivity along that normal is 12.3.", "In a film that its substrate holds in the plane, the transverse coefficient e₃₁,f, which is the charge on its faces for a stretch in the plane, is up to 0.14 C/m² in size, with the film's normal along c. With that normal, e₃₁,f is −0.14 C/m² for any stretch in the plane. Of the −0.14, −0.14 comes from the electrons with the atoms held, and 0.00 from the atoms' shifts. The harvesting figure e₃₁,f²/ε is up to 0.27 GPa, with the normal along c, where the film's relative permittivity is 8.7.", "In size, the largest longitudinal d is 4.4 pC/N, along any direction 54° from c. The largest voltage coefficient g of a plate with electrodes on its faces, which is d over the free crystal's permittivity, both along its normal, is 44.7 mV m/N, along any direction 51° from c. The largest shear coefficient of any cut is 9.3 pC/N in size, with the field along any direction normal to c, and the shear in a plane that contains the field. The hydrostatic coefficient, which is the polarisation that an equal pressure on all sides gives, is 4.4 pC/N in size. For a field along the polar axis, in whichever sense gives the larger result, the least of the three principal strain coefficients is 0.3 pC/N. That is no further from zero than its error of 0.8 pC/N, so its sign isn't settled.", "The remaining notes are on the crystal's structure and ground state.", "At its size, the gap in r²SCAN+rVV10 is typically 20 to 40% too narrow, by our tests, and can be under half the real one."]}, "run_times": {"this_property": ["r²SCAN+rVV10 finite-difference Γ-point phonons with their ground state (6 atoms, 243 k-points): 21 s on 16 vCPUs (AMD EPYC).", "r²SCAN DFPT permittivity and Born charges with their ground state (6 atoms, 243 k-points, further k-points of its own for the field's response): 57 s on 16 vCPUs (AMD EPYC).", "r²SCAN+rVV10 single point with Berry-phase polarisation, 3 runs (6 atoms, 484 k-points): 27 to 32 s each on 4 vCPUs (Intel Xeon), summing to 89 s.", "r²SCAN+rVV10 single point with Berry-phase polarisation, 2 runs (6 atoms, 484 k-points): 14 to 22 s each on 16 vCPUs.", "Together these used 36 vCPU-minutes."]}}